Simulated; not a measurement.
{"formula": "BaAl4Se7", "space_group": "Pc", "property": "band gap under pressure", "method": {"name": "r²SCAN+rVV10, from cells of slightly less and more volume with the shape and atoms relaxed, at 0 K", "program": "dft", "known_error": "In our tests of r²SCAN on nine mostly stiff crystals without moments, the gap's dE/d ln V was on average 1.0 eV from the measured one and its dE/dP 7 meV per GPa, though a soft crystal's error per GPa can be many times that."}, "notes": ["The remaining notes are on the crystal's structure and ground state.", "The gap in r²SCAN+rVV10 is typically 20 to 30% too narrow, by our tests."], "values": {"gap_slope_with_pressure_meV_per_GPa": -56.6, "gap_slope_with_log_volume_eV": 1.98, "least_direct_gap_slope_with_log_volume_eV": 1.98, "hydrostatic_bulk_modulus_GPa": 35.0}, "structure": {"cell": {"a": 7.652, "b": 6.523, "c": 14.704, "beta": 121.17}, "sites": [["Ba", "2a", 0, 0.1444, 0], ["Al", "2a", 0.0739, 0.3452, 0.3184], ["Al", "2a", 0.3296, 0.1345, 0.8209], ["Al", "2a", 0.559, 0.338, 0.3051], ["Al", "2a", 0.5652, 0.4882, 0.0445], ["Se", "2a", 0.0025, -0.0003, 0.2673], ["Se", "2a", 0.2393, 0.394, 0.5025], ["Se", "2a", 0.2402, 0.4791, 0.739], ["Se", "2a", 0.4703, 0.0125, 0.2253], ["Se", "2a", 0.5596, 0.1358, 0.0061], ["Se", "2a", 0.7481, 0.4745, 0.7401], ["Se", "2a", 0.7788, 0.3522, 0.4913]], "relaxed_in": "r²SCAN+rVV10", "starting_structure": "a measured one from the Crystallography Open Database"}, "ground_state": {"method": "r²SCAN+rVV10", "program": "dft", "energy_above_hull_meV_per_atom": 14, "band_gap_eV": 2.89, "magnetic_order": "none"}, "notes_on_the_results": {"notes": ["With 2% less and more volume (steps of 0.02 in ln V), and the shape and atoms relaxed, the pressure changes by +0.74 and −0.66 GPa, which is a bulk modulus of 35.0 GPa. Each 1% of volume changes a by 0.26%, b by 0.31% and c by 0.38%, and the angles too.", "The r²SCAN+rVV10 gap changes by −41 meV when squeezed and by +38 meV when stretched, so dE/d ln V is 1.98 eV and dE/dP is −56.6 meV per GPa.", "The gap stays direct, so the least direct gap has nearly the same slope."]}, "run_times": {"this_property": ["r²SCAN+rVV10 relaxation in a fixed cell, 7 runs (24 atoms, 64 k-points): from 64 s (3 steps) to 1.9 min (5 steps) on 16 vCPUs (AMD EPYC), summing to 11 min.", "r²SCAN+rVV10 single point with band energies, 3 runs (24 atoms, 18 k-points, bands at 38 k-points): 26 to 32 s each on 16 vCPUs (AMD EPYC), summing to 87 s.", "Together these used 3.3 vCPU-hours."]}}